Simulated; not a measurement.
{"formula": "Ba2SrGa2O6", "space_group": "I4/mmm", "property": "electric field gradients and quadrupole couplings", "method": {"name": "r²SCAN", "program": "dft", "known_error": "In our tests on 74 crystals, 83 quadrupole couplings of various elements lay typically 10% from the measured ones, and within 25% four times in five, though small ones can be far off."}, "notes": ["The gradients are for atoms at rest. Vzz is the tensor's principal value of largest size. A coupling is the size of eQVzz/h, for the isotope's tabulated quadrupole moment Q (Stone, IAEA, INDC(NDS)-0833, 2021). A site's number counts its element's sites in the structure's order.", "The remaining notes are on the crystal's structure and ground state.", "The gap in r²SCAN is typically 20 to 30% too narrow, by our tests."], "values": {"sites": {"Ba": {"Vzz_1e21_V_per_m2": 0.25, "asymmetry": 0.0, "isotope": "137Ba", "quadrupole_coupling_size_MHz": 1.44, "highest_NQR_line_MHz": 0.719}, "Sr": {"Vzz_1e21_V_per_m2": -7.02, "asymmetry": 0.0, "isotope": "87Sr", "quadrupole_coupling_size_MHz": 51.8, "highest_NQR_line_MHz": 8.63}, "Ga": {"Vzz_1e21_V_per_m2": 0.59, "asymmetry": 0.0, "Vzz_axis": "along c (towards a neighbouring O)", "isotope": "69Ga", "quadrupole_coupling_size_MHz": 2.45, "highest_NQR_line_MHz": 1.22}, "O1": {"Vzz_1e21_V_per_m2": 6.01, "asymmetry": 0.0, "isotope": "17O", "quadrupole_coupling_size_MHz": 3.72, "highest_NQR_line_MHz": 1.12}, "O2": {"Vzz_1e21_V_per_m2": 10.3, "asymmetry": 0.5, "isotope": "17O", "quadrupole_coupling_size_MHz": 6.39, "highest_NQR_line_MHz": 1.83}}}, "structure": {"cell": {"a": 3.93, "c": 20.93}, "sites": [["Ba", "4e", 0, 0, 0.1798], ["Sr", "2a", 0, 0, 0], ["Ga", "4e", 0, 0, 0.401], ["O", "4e", 0, 0, 0.3111], ["O", "8g", 0, 0.5, 0.0804]], "relaxed_in": "r²SCAN", "starting_structure": "a calculated one from the Open Quantum Materials Database"}, "ground_state": {"method": "r²SCAN", "program": "dft", "energy_above_hull_meV_per_atom": 47, "magnetic_order": "none"}, "notes_on_the_results": {"notes": ["By Löwdin's projections, Ga's p orbital along the axis of Vzz holds 0.44 electrons, and the two across it 0.46 each on average. These counts move charge from anions to cations, so they compare only between sites with like neighbours, and to about 0.03 electron. In our tests an imbalance of under 0.2 electron followed the gradient poorly."]}, "run_times": {"this_property": ["r²SCAN single point with electric field gradients (11 atoms, 256 k-points): 11 s on 4 vCPUs (AMD EPYC).", "r²SCAN single point (11 atoms, 256 k-points): 15 s on 4 vCPUs (AMD EPYC).", "Together these used 1.7 vCPU-minutes."]}}